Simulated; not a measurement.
{"formula": "Rb3Mn2GeCl9", "space_group": "P-3m1", "property": "band gap", "method": {"name": "HSE06, without phonons or spin–orbit coupling", "program": "dft", "known_error": "We have no test on such magnets, and in our tests on 44 magnetic insulators of 3d metals HSE06 missed the measured gap by 0.7 eV on average."}, "notes": ["Excitations within a partly filled d shell can absorb light far below this gap.", "The remaining notes are on the crystal's structure and ground state.", "r²SCAN+U+rVV10 can choose the wrong magnetic order, or give one to a crystal that really has none."], "structure": {"cell": {"a": 7.197, "c": 8.822}, "sites": [["Rb", "1a", 0, 0, 0], ["Rb", "2d", "1/3", "2/3", 0.3335], ["Mn", "2d", "1/3", "2/3", 0.8384], ["Ge", "1b", 0, 0, 0.5], ["Cl", "3e", 0.5, 0, 0], ["Cl", "6i", 0.1702, 0.8298, 0.6719]], "relaxed_in": "r²SCAN+U+rVV10 (U = 1.7 eV on Mn)", "starting_structure": "a calculated one from the Alexandria database"}, "values": {"band_gap_eV": 3.79, "gap_type": "indirect", "valence_top_at": "K", "conduction_bottom_at": "A", "least_direct_gap_eV": 4.15, "least_direct_gap_at": "H", "sizes_of_the_largest_moments_within_atomic_spheres_μB": {"Mn": 4.45}}, "ground_state": {"method": "r²SCAN+U+rVV10", "program": "dft", "energy_above_hull_meV_per_atom": 22, "band_gap_eV": 3.19, "magnetic_order": "antiferromagnetic"}, "run_times": {"this_property": ["HSE06 single point with band energies (15 atoms, 18 k-points, bands at 3 k-points, spin-polarised): 78 s on 16 vCPUs (Intel Xeon)."]}}